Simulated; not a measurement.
{"title": "First ligand exchange, on hydroxylated bixbyite In₂O₃(111), with 3.4 bridging OH per nm²: SiCl₄ binds at O–H and loses Cl as HCl", "sort": "first ligand exchange", "process": "Steps of this sort occur in a precursor's half-cycle of atomic layer deposition. These molecules and this surface are one of many combinations that were calculated for comparison, and need not be a working process.", "equation": "O–H* + SiCl₄ → O–SiCl₃* + HCl", "notation": "A star marks what is bound to the surface.", "surface": "hydroxylated bixbyite In₂O₃(111), with 3.4 bridging OH per nm²", "molecules": ["SiCl₄, silicon tetrachloride", "HCl, hydrogen chloride"], "series": [{"series": "on several surfaces: SiCl₄ binds at X–H and loses Cl as HCl", "what_changes": "the surface", "here": "hydroxylated bixbyite In₂O₃(111), with 3.4 bridging OH per nm²"}, {"series": "on hydroxylated bixbyite In₂O₃(111), with 3.4 bridging OH per nm²: MCl₄ binds at O–H and loses Cl as HCl", "what_changes": "the central atom M", "here": "Si"}, {"series": "on hydroxylated bixbyite In₂O₃(111), with 3.4 bridging OH per nm²: a precursor of Si binds at O–H and loses Cl as HCl", "what_changes": "the rest of the precursor", "here": "SiCl₄"}], "method": {"slab": "The slab was cut from the bulk crystal, with 3 trilayers, of which the lowest is held. Water was split on it, at places that were sought with the learned potential PET-MAD and ranked in r²SCAN+rVV10. Its back has the same ending, which is held too. The cell has r²SCAN+rVV10's own lattice constants. For this record DFT relaxed all but the 49 held atoms of the slab's 138 (In₄₈H₁₂O₇₈), in a periodic cell of 14.32 by 14.32 Å at 120° (1.78 nm²) that is 27.5 Å high. Any DFT that went into making the slab beforehand, as for its lattice constants, was done in our DFT code, another plane-wave PAW code.", "dft": "Plane-wave PAW DFT in VASP 6.6.1, with a cutoff of 500 eV, the Γ point alone, Gaussian smearing of 0.01 eV and a dipole correction. Each gas is one molecule in a box, at the same cutoff. The PAW datasets are VASP's Cl_h, H_GW, In_d, O_GW_new and Si, whose projectors are applied in real space on slabs. Structures were converged on r²SCAN+rVV10's own forces, to 0.03 eV/Å unless a doubt says otherwise, by our optimiser, in which a learned potential only chooses the next point. Each energy is then a single point from a fresh start, with its total moment held at a whole number. Where a closed shell on a slab had orbitals that polarise easily, or a narrow gap, a start with opposed moments was tried too, and a triplet if that won, if the gap was narrow or, in r²SCAN+rVV10, if one atom had filled and empty levels close together. A molecule with a small gap was tried at other total moments. Other methods began from r²SCAN+rVV10's moments, and on a slab kept an open shell's total. The lowest state is given, and that search can miss a lower one. The values in HSE06-D3(BJ), rev-vdW-DF2 and RPBE are such single points on r²SCAN+rVV10's structures, and not those methods' own minima or saddles. RPBE has no dispersion term, so can put a state that dispersion binds, as it does a large adsorbed molecule, far too high. Short launches in RPBE start each run, seed its spins, and print the charges of r²SCAN+rVV10's orbitals, which they then hold still. Their energies and forces, of which VASP can warn, aren't used.", "search": "Paths were searched with the potential PET-MAD (PET-MAD-S 1.6, learned from r²SCAN without spin), with D3(BJ) added. From 18 choices of reacting atoms it relaxed 270 poses with the bonds half made, tried to climb from 36 of them to saddles, and drove the bonds from 20 other starts, and found 17 paths, repeats included. The choices were of these sorts: at an OH bonded to two In, with that group's own hydrogen; at an OH bonded to three In, with that group's own hydrogen; at an OH bonded to three In, with the proton of a neighbour, an OH bonded to three In; at an OH bonded to three In, with the proton of a neighbour, an OH bonded to two In; at an OH bonded to two In, with the proton of a neighbour, an OH bonded to three In; at an O atom bonded to three In, with the proton of a neighbour, an OH bonded to two In. A second learned potential made 161 further searches for saddles and relaxed 200 poses of the adsorbed gas. 5 of the lowest paths were then tried in DFT. The record gives one that runs downhill from the gas if there is one, and otherwise the lowest, preferring those without side reactions. Each saddle has a negative curvature in DFT, and was followed down on both sides. A lower path, or another reaction altogether, may exist. Any barrier between the gas and the path's start wasn't searched for in DFT.", "zero_point_terms": "They are harmonic, from the vibrations of 9 atoms at and around the reacting bonds, with all the others held. Each is for r²SCAN+rVV10's own states, and needn't suit a method whose value is between others. DFT's are from central differences of 0.03 Å, which soften the turning of an X–H, so that a free H₂'s or HF's reads up to about 200i cm⁻¹. "}, "known_errors": ["This sort of step missed our check against measurements. Against 4 measured apparent activation energies, of silanes with silica's OH and of water with Al–CH₃, with zero-point terms added, r²SCAN+rVV10 was off by 0.27 eV on average (31% of their mean size), and too low in 2. On the same structures the error was 0.26 eV (30%) in HSE06-D3(BJ), 0.28 eV (33%) in rev-vdW-DF2, 0.48 eV (56%) in RPBE. Of 5 differences over 0.3 eV between those cases, r²SCAN+rVV10 had the right sign in 3, and was off by 0.45 eV (55%) on average. One reference was measured in supercritical CO₂, and one is our slope through two measured rates. No barrier of a metal precursor, or on a nitride, was checked. As a rough test of energies, one molecule's ligand exchanges in r²SCAN+rVV10 released this share of a whole cycle's measured heat, which includes the film's condensation: 72% for Al₂O₃. These checks, and any counts of repeated searches, are from calculations in our DFT code, another code. On our DFT code's structures for 81 cases, VASP's barriers and energies differed from that code's by a mean 0.016 eV in r²SCAN+rVV10 (1.4% of their mean size), by 0.009 eV or less in HSE06-D3(BJ) and RPBE (under 1%), and by 0.031 eV in rev-vdW-DF2 (3%). In the 38 quickest of 64 cases that were repeated whole, r²SCAN+rVV10's values differed by a median 0.013 eV (1%). But three of those searches ended with another path or site, and had values up to fourfold, or 1.5 eV, apart.", "In 97 random steps of this kind, searched with one potential, a second search with twice the tries found a path more than 0.1 eV lower, or one with no barrier, in 16, where barriers averaged 0.9 eV. Three slower ones hadn't ended, and neither search can find a mechanism that wasn't among its routes.", "In our DFT code, a finer k-mesh moved barriers and reaction energies by under 0.01 eV on average (under 1%), and by 0.17 eV at most.", "Energies are electronic ones, extrapolated to no smearing, with no zero-point, thermal or entropy terms and no spin–orbit coupling. They hold for this slab and coverage, and the slab's size wasn't varied for this case."], "doubts": ["Some of these results are doubtful; see the notes after them."], "reacting_bonds": {"site_and_mechanism": "at an OH bonded to two In, with that group's own hydrogen", "bonds_to_form": ["H138–Cl141", "Si139–O130"], "bonds_to_break": ["O130–H138", "Si139–Cl141"]}, "outcome": "One saddle was found on the path. The path's largest rise is from the path's start to the products apart.", "values": [{"quantity": "barrier, for a later part of the step", "definition": "The energy of the saddle less that of the path's start. In HSE06-D3(BJ), another of the path's saddles or minima gives a larger value, which is the one given.", "eV": {"r²SCAN+rVV10": 0.06, "HSE06-D3(BJ)": 0.11, "rev-vdW-DF2": 0.04, "RPBE": 0.06}, "agreement": "The slab's 3 methods with dispersion span 0.07 eV.", "zero_point_term_to_add_eV": {"r²SCAN+rVV10": -0.07}}, {"quantity": "saddle's energy from the gas, for a later part of the step", "definition": "The energy of the saddle less that of the reactants apart. It's negative where the saddle lies below the gas's level.", "eV": {"r²SCAN+rVV10": -1.43, "HSE06-D3(BJ)": -1.57, "rev-vdW-DF2": -1.18, "RPBE": -0.06}, "agreement": "The slab's 3 methods with dispersion agree on the sign, and span 0.39 eV, or 27% of r²SCAN+rVV10's value. RPBE, without dispersion, has the same sign as r²SCAN+rVV10.", "zero_point_term_to_add_eV": {"r²SCAN+rVV10": -0.07}}, {"quantity": "reverse barrier, for a part of the step", "definition": "The energy of the saddle less that of the path's end.", "eV": {"r²SCAN+rVV10": 0.0, "HSE06-D3(BJ)": 0.01, "rev-vdW-DF2": 0.01, "RPBE": 0.02}, "agreement": "The slab's 3 methods with dispersion span 0.01 eV.", "zero_point_term_to_add_eV": {"r²SCAN+rVV10": -0.03}}, {"quantity": "largest rise", "definition": "Each method's own largest rise from one state to a later one, between the reactants and the products, among the states that it calculated. In r²SCAN+rVV10 it's from the path's start to the products apart.", "eV": {"r²SCAN+rVV10": 0.45, "HSE06-D3(BJ)": 0.48, "rev-vdW-DF2": 0.32, "RPBE": 0.08}, "agreement": "The slab's 3 methods with dispersion span 0.16 eV, or 36% of r²SCAN+rVV10's value.", "zero_point_term_to_add_eV": {"r²SCAN+rVV10": -0.1}}, {"quantity": "adsorption energy", "definition": "The energy of the adsorbed complex less that of the reactants apart. It's negative where the gas binds. The value includes a change of the surface's own, in which In114–O124 parted. Places near the reacting sites were searched, and DFT also began from the lowest pose of a separate search over the whole face.", "eV": {"r²SCAN+rVV10": -1.48, "HSE06-D3(BJ)": -1.68, "rev-vdW-DF2": -1.23, "RPBE": 0.08}, "agreement": "The slab's 3 methods with dispersion agree on the sign, and span 0.45 eV, or 30% of r²SCAN+rVV10's value. RPBE, without dispersion, has the opposite sign to r²SCAN+rVV10.", "zero_point_term_to_add_eV": {"r²SCAN+rVV10": 0.04}}, {"quantity": "reaction energy", "definition": "The energy of the products apart less that of the reactants apart. It's negative where the step releases energy. The surface after was relaxed from this path's end, and may not be in its lowest form.", "eV": {"r²SCAN+rVV10": -1.05, "HSE06-D3(BJ)": -1.2, "rev-vdW-DF2": -0.91, "RPBE": -0.3}, "agreement": "The slab's 3 methods with dispersion agree on the sign, and span 0.29 eV, or 28% of r²SCAN+rVV10's value. RPBE, without dispersion, has the same sign as r²SCAN+rVV10.", "zero_point_term_to_add_eV": {"r²SCAN+rVV10": -0.1}}, {"quantity": "reaction energy before anything leaves", "definition": "The energy of the path's end less that of the reactants apart.", "eV": {"r²SCAN+rVV10": -1.44, "HSE06-D3(BJ)": -1.58, "rev-vdW-DF2": -1.19, "RPBE": -0.07}, "agreement": "The slab's 3 methods with dispersion agree on the sign, and span 0.39 eV, or 27% of r²SCAN+rVV10's value. RPBE, without dispersion, has the same sign as r²SCAN+rVV10.", "zero_point_term_to_add_eV": {"r²SCAN+rVV10": -0.05}}, {"quantity": "desorption energy of what leaves", "definition": "The energy of the products apart less that of the path's end. It includes the surface's relaxation afterwards, and no barrier to it was searched for.", "eV": {"r²SCAN+rVV10": 0.39, "HSE06-D3(BJ)": 0.38, "rev-vdW-DF2": 0.28, "RPBE": -0.23}, "agreement": "The slab's 3 methods with dispersion agree on the sign, and span 0.11 eV, or 28% of r²SCAN+rVV10's value. RPBE, without dispersion, has the opposite sign to r²SCAN+rVV10.", "zero_point_term_to_add_eV": {"r²SCAN+rVV10": -0.05}}], "notes": ["A separate search over sites and conformers found no product of this equation alone that lies more than 0.05 eV below this path's.", "No rate is given, since the barrier or the vibrations that were calculated don't support one.", "HSE06-D3(BJ)'s exact exchange is on VASP's coarser grid (PRECFOCK = Fast). "], "states": {"about": "All of these are r²SCAN+rVV10's, unless a key names another method. An atom's number is its place in the cell, and a bonded neighbour is any atom within about 1.3 times the sum of the covalent radii, which at a saddle can be a mere contact. Energies count from the surface before the step, with any arriving gas far away. An imaginary wavenumber is from DFT's curvature along a direction that the optimiser's model gave, so its size is roughly a lower limit. Stiff vibrations are the harmonic ones above 1300 cm⁻¹, of the atoms around the reacting bonds alone. A slab's gap and edges are those of the whole thin slab at its k-points, surface states and underside included, so they aren't the material's own. Where a molecule has no bound empty level, its LUMO is a state of its box. The dipole is the whole cell's, and is positive where its positive end is on top. Bader's charges are from VASP's smooth valence density, in basins that critic2 found, and in tests lay up to 0.23 e from those of our DFT code (about 6% of Si's, and 10% of H's). ", "in_order": [{"state": "the surface before the step", "is": "a minimum", "lengths_Å": {"O130–H138": 0.96}, "stiff_vibrations_per_cm": [3809], "bonded_neighbours_Å": {"O130": "H138 0.96, In115 2.25, In109 2.29", "H138": "O130 0.96"}, "bader_charges_e": {"O130": -1.32, "H138": 0.62}, "gap_eV": {"r²SCAN+rVV10": 1.73, "HSE06-D3(BJ)": 2.7}, "band_edges_from_the_vacuum_eV": {"r²SCAN+rVV10": {"highest_filled": -5.77, "lowest_empty": -4.03}, "HSE06-D3(BJ)": {"highest_filled": -6.47, "lowest_empty": -3.77}}, "dipole_e_Å": -0.02}, {"state": "the arriving gas", "is": "a molecule of SiCl₄", "lengths_Å": {"Si139–Cl141": 2.02}, "bonded_neighbours_Å": {"Si139": "Cl141 2.02, Cl143 2.02, Cl142 2.02, Cl140 2.02", "Cl141": "Si139 2.02"}, "bader_charges_e": {"Si139": 2.91, "Cl141": -0.73}, "homo_lumo_gap_eV": {"r²SCAN+rVV10": 7.12, "HSE06-D3(BJ)": 7.92}}, {"state": "the adsorbed complex", "is": "a minimum off the path, the lowest that was found with the gas whole, which may lie at another site", "energy_eV": -1.48, "lengths_Å": {"Si139–Cl141": 2.4, "Si139–O124": 1.62, "Cl141–In114": 2.55}, "stiff_vibrations_per_cm": [3731], "bonded_neighbours_Å": {"In114": "O122 2.09, O123 2.10, O89 2.13, O95 2.21, Cl141 2.55", "O124": "Si139 1.62, In115 2.22, In107 2.35", "Si139": "O124 1.62, Cl142 2.04, Cl140 2.09, Cl143 2.28, Cl141 2.40", "Cl141": "Si139 2.40, In114 2.55"}, "bader_charges_e": {"In114": 1.84, "O124": -1.49, "Si139": 2.92, "Cl141": -0.66, "sum over the atoms from the gas": 0.06}, "gap_eV": {"r²SCAN+rVV10": 1.75, "HSE06-D3(BJ)": 2.72}, "dipole_e_Å": -0.95, "other_bonds_since_the_reactants": "In114–Cl141 and O124–Si139 formed, and In114–O124 parted"}, {"state": "the path's start", "is": "a minimum", "energy_eV": -1.5, "lengths_Å": {"H138–Cl141": 1.75, "Si139–O130": 1.61, "O130–H138": 1.07, "Si139–Cl141": 3.83}, "stiff_vibrations_per_cm": [1969], "bonded_neighbours_Å": {"O130": "H138 1.07, Si139 1.61, In115 2.43", "H138": "O130 1.07", "Si139": "O130 1.61, Cl143 2.01, Cl140 2.03, Cl142 2.05", "Cl141": "In114 2.61"}, "bader_charges_e": {"O130": -1.5, "H138": 0.64, "Si139": 2.98, "Cl141": -0.65, "sum over the atoms from the gas": 0.14}, "gap_eV": {"r²SCAN+rVV10": 1.6, "HSE06-D3(BJ)": 2.57}, "dipole_e_Å": -0.48, "other_bonds_since_the_reactants": "In114–Cl141 formed, and In109–O130 parted"}, {"state": "the saddle", "is": "a saddle", "energy_eV": -1.43, "lengths_Å": {"H138–Cl141": 1.42, "Si139–O130": 1.59, "O130–H138": 1.42, "Si139–Cl141": 3.78}, "angles_deg": {"O130–H138–Cl141": 177, "Si139–Cl141–H138": 22, "H138–O130–Si139": 114, "Cl141–Si139–O130": 43}, "stiff_vibrations_per_cm": [1346], "bonded_neighbours_Å": {"O130": "Si139 1.59, In115 2.29", "H138": "Cl141 1.42", "Si139": "O130 1.59, Cl143 2.02, Cl140 2.05, Cl142 2.07", "Cl141": "H138 1.42, In114 2.78"}, "bader_charges_e": {"O130": -1.48, "H138": 0.48, "Si139": 2.98, "Cl141": -0.52}, "gap_eV": {"r²SCAN+rVV10": 1.76, "HSE06-D3(BJ)": 2.72}, "dipole_e_Å": -0.53, "other_bonds_since_the_reactants": "In104–Cl142 and In114–Cl141 formed, and In109–O130 parted"}, {"state": "the path's end", "is": "a minimum", "energy_eV": -1.44, "lengths_Å": {"H138–Cl141": 1.36, "Si139–O130": 1.58, "O130–H138": 1.57, "Si139–Cl141": 3.84}, "stiff_vibrations_per_cm": [1887], "bonded_neighbours_Å": {"O130": "Si139 1.58, In115 2.26", "H138": "Cl141 1.36", "Si139": "O130 1.58, Cl143 2.03, Cl140 2.05, Cl142 2.08", "Cl141": "H138 1.36, In114 2.84"}, "bader_charges_e": {"O130": -1.49, "H138": 0.45, "Si139": 2.98, "Cl141": -0.47}, "gap_eV": {"r²SCAN+rVV10": 1.76, "HSE06-D3(BJ)": 2.72}, "dipole_e_Å": -0.53, "other_bonds_since_the_reactants": "In104–Cl142 and In114–Cl141 formed, and In109–O130 parted"}, {"state": "the surface after the step", "is": "a minimum", "lengths_Å": {"Si139–O130": 1.58}, "bonded_neighbours_Å": {"O130": "Si139 1.58, In115 2.34, In109 2.43", "Si139": "O130 1.58, Cl143 2.03, Cl140 2.05, Cl142 2.08"}, "bader_charges_e": {"O130": -1.51, "Si139": 2.97}, "gap_eV": {"r²SCAN+rVV10": 1.75, "HSE06-D3(BJ)": 2.72}, "band_edges_from_the_vacuum_eV": {"r²SCAN+rVV10": {"highest_filled": -6.14, "lowest_empty": -4.39}, "HSE06-D3(BJ)": {"highest_filled": -6.85, "lowest_empty": -4.13}}, "dipole_e_Å": -0.38, "other_bonds_since_the_reactants": "In104–Cl142 formed"}, {"state": "the leaving gas", "is": "a molecule of HCl", "lengths_Å": {"H138–Cl141": 1.28}, "stiff_vibrations_per_cm": [2972], "bonded_neighbours_Å": {"H138": "Cl141 1.28", "Cl141": "H138 1.28"}, "bader_charges_e": {"H138": 0.3, "Cl141": -0.3}, "homo_lumo_gap_eV": {"r²SCAN+rVV10": 7.79, "HSE06-D3(BJ)": 8.31}}]}, "structures": {"about": "Positions in Å of the reacting groups and the atoms that hold them, with the vacuum along +z. The slab is periodic in its plane, so two bonded atoms may be printed a cell apart. The minima and saddles are r²SCAN+rVV10's.", "the path's start": "In104 2.08 9.10 13.98; In114 1.77 15.32 14.68; In115 3.83 12.61 14.38; O130 2.85 12.11 16.55; H138 2.44 13.06 16.82; Si139 2.65 10.93 17.63; Cl140 4.40 9.94 17.95; Cl141 1.72 14.62 17.20; Cl142 1.31 9.53 16.92; Cl143 1.94 11.62 19.38", "the saddle": "In104 2.09 9.10 13.99; In114 1.77 15.34 14.62; In115 3.79 12.60 14.45; O130 2.81 12.12 16.46; H138 2.33 13.38 16.91; Si139 2.64 10.95 17.52; Cl140 4.39 9.97 17.94; Cl141 1.79 14.63 17.31; Cl142 1.34 9.49 16.85; Cl143 1.87 11.60 19.28", "the path's end": "In104 2.09 9.10 13.99; In114 1.78 15.34 14.60; In115 3.78 12.59 14.46; O130 2.77 12.09 16.41; H138 2.29 13.48 16.96; Si139 2.62 10.94 17.48; Cl140 4.38 9.99 17.94; Cl141 1.81 14.69 17.36; Cl142 1.34 9.43 16.83; Cl143 1.81 11.58 19.23"}, "notes_on_the_results": {"doubts": ["At the path's start Si139–Cl141 parted already. No saddle was located for that, and one may lie higher.", "One of the potential's lowest adsorbed complexes reacted as DFT relaxed it, by this step or another, so there may be a way with no barrier, or a deeper well before the saddle."]}, "run_times": ["search for the step's paths with the learned potential PET-MAD and D3(BJ) (143 atoms): 11,585 s on 16 vCPUs (AMD EPYC).", "first guesses at the step's saddles with the learned potential PET-MAD and D3(BJ) (143 atoms): 790 s on 16 vCPUs (AMD EPYC).", "searches for saddles and their ends with a learned potential, and not DFT, 3 runs (143 atoms): 26 to 581 s each on one shared H100.", "turning groups about their bonds, with no energies: 2 s on 4 vCPUs (AMD EPYC).", "relaxations with a learned potential, and not DFT, 2 runs (141 to 143 atoms): 20 to 34 s each on one shared H100.", "checks of the proposed structures with the learned potential PET-MAD and D3(BJ), 2 runs (143 atoms): 35 to 342 s each on 8 vCPUs (AMD EPYC).", "r²SCAN+rVV10 relaxation in VASP, with the learned potential PET-MAD choosing the steps, 9 runs (138 to 143 atoms): 969 to 5,955 s each on 32 vCPUs (AMD EPYC, Intel Xeon).", "r²SCAN+rVV10 single point in VASP, after a rough start in RPBE, 12 runs (138 to 143 atoms): 587 to 861 s each on 32 vCPUs (AMD EPYC, Intel Xeon).", "r²SCAN+rVV10 relaxation of a molecule in VASP, with the learned potential PET-MAD choosing the steps, 2 runs (2 to 5 atoms): 78 to 163 s each on 8 vCPUs (AMD EPYC, Intel Xeon).", "r²SCAN+rVV10 single point of a molecule in VASP, after a rough start in RPBE, 2 runs (2 to 5 atoms): 80 to 91 s each on 8 vCPUs (AMD EPYC, Intel Xeon).", "r²SCAN+rVV10 search for saddles and their ends in VASP, with the learned potential PET-MAD choosing the steps, 3 runs (143 atoms): 14,129 to 38,442 s each on 32 vCPUs (AMD EPYC, Intel Xeon).", "search for the lowest product with the learned potential PET-MAD and D3(BJ) (143 atoms): 636 s on 16 vCPUs (AMD EPYC).", "rev-vdW-DF2 single point of a molecule in VASP, after a rough start in RPBE, 2 runs (2 to 5 atoms): 33 to 49 s each on 8 vCPUs (AMD EPYC).", "RPBE single point of a molecule in VASP, after a rough start in RPBE, 2 runs (2 to 5 atoms): 16 to 23 s each on 8 vCPUs (AMD EPYC, Intel Xeon).", "HSE06-D3(BJ) single point of a molecule in VASP, after a rough start in RPBE, 2 runs (2 to 5 atoms): 23 to 42 s each on 8 vCPUs (AMD EPYC).", "rev-vdW-DF2 single point in VASP, after a rough start in RPBE, 6 runs (138 to 143 atoms): 528 to 998 s each on 16 vCPUs (AMD EPYC, Intel Xeon).", "RPBE single point in VASP, after a rough start in RPBE, 6 runs (138 to 143 atoms): 420 to 694 s each on 16 vCPUs (AMD EPYC, Intel Xeon).", "HSE06-D3(BJ) single point in VASP, after a rough start in RPBE, 6 runs (138 to 143 atoms): 1,528 to 2,681 s each on 32 vCPUs (AMD EPYC, Intel Xeon).", "r²SCAN+rVV10 force constants by finite differences in VASP, 6 runs (138 to 143 atoms): 7,141 to 18,939 s each on 32 vCPUs (AMD EPYC, Intel Xeon).", "r²SCAN+rVV10 force constants by finite differences in VASP, 2 runs (2 to 5 atoms): 233 to 1,068 s each on 8 vCPUs (AMD EPYC, Intel Xeon)."]}